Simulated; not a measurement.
{"formula": "Fe3Rh4Ga", "space_group": "P4/mmm", "property": "electric field gradients and quadrupole couplings", "method": {"name": "r²SCAN", "program": "dft", "known_error": "In our tests on 74 crystals, none a known magnet or with a U, 83 quadrupole couplings lay typically 10% from the measured ones, but small ones can be far off, and in four salts with nearly degenerate d orbitals Fe's Mössbauer splittings were mostly 1.6 to 3 times too large."}, "notes": ["The gradients are for atoms at rest. Vzz is the tensor's principal value of largest size. A coupling is the size of eQVzz/h, for the isotope's tabulated quadrupole moment Q (Stone, IAEA, INDC(NDS)-0833, 2021). A site's number counts its element's sites in the structure's order.", "The gradients are those of the magnetic state, whose order, uneven filling of the orbitals or slight distortion can give a site a gradient or an asymmetry that the structure's symmetry forbids. Where it makes a site's atoms differ, the largest is given. An NQR line leaves out the hyperfine field of that order, which would split it.", "The remaining notes are on the crystal's structure and ground state.", "r²SCAN puts the magnetic metals Cr, Fe and Co too low in energy beside many of their compounds, so one that has been made can seem unstable, most of all where that element is among its competing phases.", "r²SCAN can give a metal moments that are too large, or that the real one lacks, and can choose the wrong order."], "caution": "Some of these results are doubtful; see the notes after them.", "values": {"sites": {"Fe1": {"Vzz_1e21_V_per_m2": 0.48, "asymmetry": 0.0}, "Fe2": {"Vzz_1e21_V_per_m2": 0.08, "asymmetry": 0.0}, "Fe3": {"Vzz_1e21_V_per_m2": 1.47, "asymmetry": 0.0}, "Rh": {"Vzz_1e21_V_per_m2": 1.16, "asymmetry": 0.75}, "Ga": {"Vzz_1e21_V_per_m2": 0.2, "asymmetry": 0.0, "Vzz_axis": "along c", "isotope": "69Ga", "quadrupole_coupling_size_MHz": 0.807, "highest_NQR_line_MHz": 0.403}}}, "structure": {"cell": {"a": 4.231, "c": 5.983}, "sites": [["Fe", "1a", 0, 0, 0], ["Fe", "1b", 0, 0, 0.5], ["Fe", "1c", 0.5, 0.5, 0], ["Rh", "4i", 0, 0.5, 0.2502], ["Ga", "1d", 0.5, 0.5, 0.5]], "relaxed_in": "r²SCAN", "starting_structure": "a calculated one from the Alexandria database"}, "ground_state": {"method": "r²SCAN", "program": "dft", "energy_above_hull_meV_per_atom": 1, "magnetic_order": "ferromagnetic"}, "notes_on_the_results": {"notes": ["At Ga, a coarser mesh of k-points changes the gradient by 14%.", "By Löwdin's projections, Ga's p orbital along the axis of Vzz holds 0.86 electrons, and the two across it 0.87 each on average. These counts move charge from anions to cations, so they compare only between sites with like neighbours, and to about 0.03 electron. In our tests an imbalance of under 0.2 electron followed the gradient poorly.", "At Fe1, Fe2, Fe3 and Rh, a coarser mesh of k-points may change the gradient by up to a quarter, or by 0.04 × 10²¹ V/m² where it is small.", "The remaining notes are on the crystal's structure and ground state.", "The ground state leaves out spin–orbit coupling, which is strong on Rh, and can change or remove the moments, and with them the order and any gap."]}, "run_times": {"this_property": ["r²SCAN single point with electric field gradients, 2 runs (8 atoms, spin-polarised): 37 s (1,694 k-points) and 65 s (3,528 k-points) on 16 vCPUs (AMD EPYC).", "r²SCAN single point (8 atoms, 810 k-points, spin-polarised): 80 s on 4 vCPUs (AMD EPYC).", "Together these used 33 vCPU-minutes."]}}